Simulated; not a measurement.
{"formula": "Ba2ZnCoO2Te2", "space_group": "P3m1", "property": "effective masses", "method": {"name": "r²SCAN+rVV10 without spin–orbit coupling or phonons, as the bare bands' conductivity masses, averaged over each edge's carriers at 300 K", "program": "The DFT code and BoltzTraP2 26.3.1"}, "notes": ["A carrier's mass is the harmonic mean over directions.", "The distance to the next band is the least at one k-point, among the states within 0.1 eV of the edge.", "The masses are averaged over magnetic domains.", "Spin–orbit coupling on its heavy atoms can change the masses markedly.", "The moments are held in their order, which a real crystal may have lost at 300 K. Another order, even of nearly the same energy, can halve or double a heavy mass.", "Values are capped at 50 mₑ. A heavier mass is only rough, and the interpolation's noise can make it far too light.", "The magnetic cell is 4 times as large as the crystal's primitive cell. That folds the bands, so the next band can be the same one, brought from another wavevector.", "The remaining notes are on the crystal's structure and ground state.", "Without a U, the gap in r²SCAN+rVV10 of a compound with moments on an open d shell can be several times too narrow.", "r²SCAN+rVV10 can choose the wrong magnetic order, or give one to a crystal that really has none.", "r²SCAN puts the magnetic metals Cr, Fe and Co too low in energy beside many of their compounds, so this crystal's energy above the hull may be too high."], "caution": "Some of these results are doubtful; see the notes after them.", "values": {"electron_mass_mₑ": 5.1, "electron_masses_by_direction_mₑ": {"in the ab plane": 3.4, "along c": "over 50"}, "electron_density_of_states_mass_mₑ": 5.0, "effective_density_of_conduction_states_at_300_K_per_cm3": 2.8e+20, "distance_to_the_next_conduction_band_of_its_spin_eV": 0.32, "hole_mass_mₑ": 3.0, "hole_masses_by_direction_mₑ": {"in the ab plane": 2.0, "along c": "over 50"}, "hole_density_of_states_mass_mₑ": 3.9, "effective_density_of_valence_states_at_300_K_per_cm3": 1.9e+20, "distance_to_the_next_valence_band_of_its_spin_eV": 0.09}, "structure": {"cell": {"a": 4.293, "c": 12.559}, "sites": [["Ba", "1a", 0, 0, 0], ["Ba", "1b", "1/3", "2/3", 0.4944], ["Zn", "1c", "2/3", "1/3", 0.7021], ["Co", "1c", "2/3", "1/3", 0.2052], ["O", "1c", "2/3", "1/3", 0.0587], ["O", "1c", "2/3", "1/3", 0.5523], ["Te", "1a", 0, 0, 0.2797], ["Te", "1b", "1/3", "2/3", 0.785]], "relaxed_in": "r²SCAN+rVV10", "starting_structure": "a calculated one from the Open Quantum Materials Database"}, "ground_state": {"method": "r²SCAN+rVV10", "program": "dft", "energy_above_hull_meV_per_atom": 59, "magnetic_order": "antiferromagnetic"}, "notes_on_the_results": {"notes": ["Electrons: 3.40 mₑ in the ab plane and 310 along c, with a harmonic mean of 5.07. Their density-of-states mass, with all bands and valleys, is 4.95 mₑ. At the edge's own wavevector, the next band of its spin lies 0.43 eV higher. Among the states within 0.1 eV of the edge, that vertical distance falls to about 0.32 eV.", "Holes: 1.99 mₑ in the ab plane and 630 along c, with a harmonic mean of 2.98. Their density-of-states mass, with all bands and valleys, is 3.87 mₑ. At the edge's own wavevector, the next band of its spin lies 0.17 eV lower. Among the states within 0.1 eV of the edge, that vertical distance falls to about 0.09 eV.", "The gap of these bands, 1.08 eV, is well under HSE06's, 2.54, but HSE06 can overstate the gaps of such compounds, so either may be the nearer.", "The remaining notes are on the crystal's structure and ground state.", "A non-collinear magnetic order, of which none was calculated, is likely to be lower.", "In its magnetic order, a distortion shifts atoms by up to 0.01 Å, which is averaged out in the structure that is given."], "on_the_method": {"known_error": "We have no test on magnets or on bands as narrow as its electrons', whose masses depend strongly on the functional, and whose real carriers often hop as small polarons."}}, "run_times": {"this_property": ["r²SCAN+rVV10 single point with band energies, 5 runs (32 atoms, 72 k-points, spin-polarised): from 2.2 min (bands at 24 k-points) to 11 min (bands at 320 k-points) on 16 vCPUs (AMD EPYC), summing to 35 min.", "BoltzTraP2, band interpolation and Boltzmann transport (32 atoms, 14 bands, 433 irreducible k-points): 7 s on 4 vCPUs (AMD EPYC).", "Together these used 9.3 vCPU-hours."]}}